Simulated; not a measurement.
{"formula": "SrAg2Ga3", "space_group": "Cmcm", "property": "orbital make-up of the electronic states", "method": {"name": "r²SCAN, with Löwdin's projections of the states", "program": "our DFT code", "known_error": "In our tests on 61 crystals, our DFT code and VASP agreed within 0.05 eV on a centre and 1 point on a share nine times in ten, but another choice of orbitals often changes a share by 10 to 60% of itself, and typically moves a centre by 0.1 eV, or by 0.3 for an early metal's d and 0.7 for a metal's p."}, "notes": ["Our DFT code projects the states on free atoms' orbitals, made orthogonal by Löwdin's method, and our own script averages over energy, so counts and shares are approximate.", "A shell's centre is the mean energy of the middle 80% of its filled states, over all its element's atoms, and its marks are the means around their 10% and 90% points. Its count includes its share of the bonds, so a formally empty shell has one too.", "Energies are from the Fermi level, and states are counted down to −12 eV, or −17 for Ga 4s and Ga 4p. A shell may have gaps between its marks, so its centre is a mean and needn't be a level. Weight in a distant band can pull a mark far out, and the centre too.", "Densities of states are of both spins, and are converged to about 5%, except beside narrow peaks and in dips. Those at the Fermi level are averaged over about 0.1 eV, so beside a steep edge they take in its tail.", "The rest of the states lies in shells that aren't named, such as most elements' outer s, or in no orbital, as between the atoms. Most metals' empty p shells aren't projected on, so their neighbours' counts and shares take in part of that weight.", "The empty d shell of Sr is projected on for the shares, and not for the counts.", "The d shell of Sr is wide enough to take in part of the neighbours' states, so its weight at the Fermi level can be too high."], "values": {"filled_shells": {"Ag 4d": {"electrons_per_atom": 9.7, "centre_eV": -5.55, "lower_mark_eV": -6.8, "upper_mark_eV": -4.3}, "Ga 4s": {"electrons_per_atom": 1.3, "centre_eV": -6.68, "lower_mark_eV": -9.3, "upper_mark_eV": -2.2}, "Ga 4p": {"electrons_per_atom": 2.5, "centre_eV": -3.1, "lower_mark_eV": -7.4, "upper_mark_eV": -0.7}}, "states_at_the_fermi_level_per_eV_per_atom": 0.21, "mean_states_per_eV_per_atom_in_ranges_from_the_fermi_level": {"−1.5 to 0 eV": 0.35, "−0.3 to 0 eV": 0.19, "0 to 0.3 eV": 0.28, "0 to 1.5 eV": 0.39}, "shares_at_the_fermi_level_percent": {"Ga 4p": 53, "Sr 4d": 22, "Ga 4s": 10, "Ag 4d": 7, "the rest": 8}, "states_at_the_fermi_level_per_eV_per_atom_of_its_element": {"Sr 4d": 0.28, "Ag 4d": 0.047, "Ga 4s": 0.044, "Ga 4p": 0.22}}, "structure": {"cell": {"a": 10.439, "b": 8.681, "c": 5.548}, "sites": [["Sr", "4c", 0, 0.1811, 0.25], ["Ag", "8e", 0.278, 0, 0], ["Ga", "4c", 0, 0.5714, 0.25], ["Ga", "8g", 0.1787, 0.7731, 0.25]], "relaxed_in": "r²SCAN", "starting_structure": "a calculated one from the Alexandria database"}, "ground_state": {"method": "r²SCAN", "program": "our DFT code", "energy_above_hull_meV_per_atom": 85, "magnetic_order": "none"}, "notes_on_the_results": {"notes": ["Within 1.5 eV of the Fermi level the density of states, per eV and atom and averaged over about 0.1 eV, is highest (0.63) at +1.35 eV. Within 1.5 eV of the Fermi level it is lowest (0.18) at −0.10 eV."]}, "run_times": {"this_property": ["Our DFT code, r²SCAN single point with density of states, 2 runs (12 atoms, 252 k-points, 1,200-point k-mesh for the density of states): 31 to 32 s each on 16 vCPUs (AMD EPYC).", "Of these, the runs added for the analysis of the shells (methods run: r²SCAN) used 8.3 vCPU-minutes.", "Of these, the runs added for the analysis of the Fermi level (methods run: r²SCAN) used 8.5 vCPU-minutes.", "A calculation may also rest on runs that weren't added for it."]}}